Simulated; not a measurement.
{"formula": "Hf6MnFe5", "space_group": "Immm", "property": "orbital make-up of the electronic states", "method": {"name": "r²SCAN, with Löwdin's projections of the states", "program": "our DFT code", "known_error": "In our tests on 61 crystals, our DFT code and VASP agreed within 0.05 eV on a centre and 1 point on a share nine times in ten, but another choice of orbitals often changes a share by 10 to 60% of itself, and typically moves a centre by 0.1 eV, or by 0.3 for an early metal's d and 0.7 for a metal's p."}, "notes": ["Our DFT code projects the states on free atoms' orbitals, made orthogonal by Löwdin's method, and our own script averages over energy, so counts and shares are approximate.", "A shell's centre is the mean energy of the middle 80% of its filled states, over all its element's atoms, and its marks are the means around their 10% and 90% points. Its count includes its share of the bonds, so a formally empty shell has one too.", "Energies are from the Fermi level, and states are counted down to −12 eV, or −17 for Hf 5d. A shell may have gaps between its marks, so its centre is a mean and needn't be a level. Weight in a distant band can pull a mark far out, and the centre too.", "Densities of states are of both spins, and are converged to about 5%, except beside narrow peaks and in dips. Those at the Fermi level are averaged over about 0.1 eV, so beside a steep edge they take in its tail.", "The rest of the states lies in shells that aren't named, such as most elements' outer s, or in no orbital, as between the atoms. Most metals' empty p shells aren't projected on, so their neighbours' counts and shares take in part of that weight.", "These states are calculated without spin–orbit coupling, which would split Hf 5d.", "The remaining notes are on the crystal's structure and ground state.", "r²SCAN puts the magnetic metals Cr, Fe and Co too low in energy beside many of their compounds, so one that has been made can seem unstable, most of all where that element is among its competing phases."], "structure": {"cell": {"a": 4.419, "b": 6.249, "c": 13.257}, "sites": [["Hf", "4g", 0, 0.2487, 0], ["Hf", "8l", 0, 0.2506, 0.3339], ["Mn", "2b", 0, 0.5, 0.5], ["Fe", "2c", 0.5, 0.5, 0], ["Fe", "4i", 0, 0, 0.1675], ["Fe", "4j", 0.5, 0, 0.333]], "relaxed_in": "r²SCAN", "starting_structure": "a calculated one from the Alexandria database"}, "values": {"filled_shells": {"Hf 5d": {"electrons_per_atom": 3.1, "centre_eV": -2.33, "lower_mark_eV": -4.0, "upper_mark_eV": -0.9}, "Mn 3d": {"electrons_per_atom": 6.0, "centre_eV": -1.09, "lower_mark_eV": -2.7, "upper_mark_eV": -0.4}, "Fe 3d": {"electrons_per_atom": 7.0, "centre_eV": -1.59, "lower_mark_eV": -2.9, "upper_mark_eV": -0.8}}, "states_at_the_fermi_level_per_eV_per_atom": 0.22, "mean_states_per_eV_per_atom_in_ranges_from_the_fermi_level": {"−1.5 to 0 eV": 1.58, "−0.3 to 0 eV": 0.27, "0 to 0.3 eV": 0.19, "0 to 1.5 eV": 0.73}, "shares_at_the_fermi_level_percent": {"Fe 3d": 33, "Hf 5d": 26, "Mn 3d": 10, "the rest": 31}, "states_at_the_fermi_level_per_eV_per_atom_of_its_element": {"Hf 5d": 0.11, "Mn 3d": 0.27, "Fe 3d": 0.17}}, "ground_state": {"method": "r²SCAN", "program": "our DFT code", "energy_above_hull_meV_per_atom": 74, "magnetic_order": "none"}, "notes_on_the_results": {"notes": ["Within 1.5 eV of the Fermi level the density of states, per eV and atom and averaged over about 0.1 eV, is highest (3.02) at −1.10 eV. It stays above half of that from −2.03 to −0.63 eV, which reaches beyond those 1.5 eV. Within 1.5 eV of the Fermi level it is lowest (0.14) at +0.45 eV."]}, "run_times": {"this_property": ["Our DFT code, r²SCAN single point with density of states (12 atoms, 9×9×9 k-mesh, 16×16×16 k-mesh for the density of states): 2.9 min on 16 vCPUs (Intel Xeon)."]}}